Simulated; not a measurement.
{"formula": "La6Zn2C", "space_group": "P2_1/c", "property": "plasma frequency and Fermi velocity", "method": {"name": "r²SCAN", "program": "The DFT code and BoltzTraP2 26.3.1", "known_error": "In our tests on 28 metals, its plasma frequencies missed the measured ones by 13% in the median and were mostly too high, most of all in the magnets Fe and FeSn, at 1.7 and 2.6 times the measured."}, "notes": ["BoltzTraP2 interpolated the bands from 2124 irreducible k-points. The sums over the Fermi surface are at 300 K, without spin–orbit coupling. The plasma frequency is Drude's, unscreened. All electrons are taken to have one mean free path λ, which isn't calculated. Correlations that make electrons heavier are left out.", "These are the figures of the magnetic order that is given, and can change much with that order."], "caution": "The crystal's structure or ground state is in some doubt; see the notes after the results.", "structure": {"cell": {"a": 6.932, "b": 7.429, "c": 12.608, "beta": 123.69}, "sites": [["La", "4e", 0.1457, 0.2074, 0.4549], ["La", "4e", 0.2492, 0.6922, 0.4495], ["La", "4e", 0.3472, 0.0191, 0.2375], ["Zn", "4e", 0.201, 0.0735, 0.7477], ["C", "2a", 0, 0, 0]], "relaxed_in": "r²SCAN", "starting_structure": "a calculated one from the Alexandria database"}, "values": {"plasma_frequency_eV": 1.61, "rms_fermi_velocity_1e5_m_per_s": 1.98, "resistivity_times_mean_free_path_1e-16_ohm_m2": 40.9, "lowest_plasma_frequency_eV": 1.47, "highest_plasma_frequency_eV": 1.78, "resistivity_times_mean_free_path_along_best_axis_1e-16_ohm_m2": 33.7, "resistivity_times_mean_free_path_along_worst_axis_1e-16_ohm_m2": 48.0, "spin_polarisation_of_current_percent": 5}, "ground_state": {"method": "r²SCAN", "program": "dft", "energy_above_hull_meV_per_atom": 32, "magnetic_order": "ferromagnetic", "kind_of_order_is_decided_in_this_method": false}, "notes_on_the_results": {"notes": ["The plasma frequency is 1.78 eV along b, 1.57 normal to the bc plane and 1.47 along c, with a root mean square of 1.61.", "The resistivity times λ is 33.7 × 10⁻¹⁶ Ω m² along b, 43.8 at 6° from the normal to the bc plane and 48.0 at 6° from c, with a harmonic mean of 40.9.", "The mean plasma frequency is 1.17 eV for the majority spin and 1.11 eV for the minority spin, which add in squares. In these sums the two spins have 0.35 and 0.41 states per eV and atom, with root-mean-square velocities of 2.11 and 1.85 × 10⁵ m/s. With one relaxation time, the current's spin polarisation is 5%, in favour of the majority spin.", "The remaining notes are on the crystal's structure and ground state.", "DFT often gives a metal weak moments that the real one lacks, so this one's may not be real."]}, "run_times": {"this_property": ["r²SCAN single point with band energies, 13 runs (18 atoms, 168 k-points, spin-polarised): from 2.1 min (bands at 48 k-points) to 5.3 min (bands at 531 k-points) on 16 vCPUs (AMD EPYC), summing to 53 min.", "BoltzTraP2, band interpolation and Boltzmann transport, 5 runs (18 atoms): from 3 s (29 bands, 48 irreducible k-points) to 24 s (30 bands, 2,124 irreducible k-points) on 4 vCPUs (AMD EPYC), summing to 40 s.", "Together these used 14 vCPU-hours."]}}